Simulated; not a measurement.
{"material": "amorphous Hf₄₉Zr₃₅Si₁₆ oxide", "family": "amorphous high-κ oxides", "design": {"base": "Hf", "second": "Zr", "second_percent": 35, "third": "Si", "third_percent": 16, "fourth": null, "fourth_percent": 0, "nitrogen": 0}, "nominal_atomic_percent": {"Hf": 16.33, "O": 66.67, "Si": 5.33, "Zr": 11.67}, "method": "One cell of this glass, which learned potentials quenched from the melt and DFT then relaxed. One cell's values scatter about the glass's. Springs kept the hot anions from pairing. So fast a quench leaves more disorder than a real glass has, and the composition may really crystallise or unmix. VASP then calculated the cells in r²SCAN+rVV10 at one k-point, without spin. A cell counts as relaxed if no force is over 0.15 eV/Å. A learned potential proposes how the ions follow a strain or a field, and directions in which it slides are pinned. That can leave one cell's modulus a fifth too high. The moduli are Voigt's averages, an upper bound. Neighbours are counted within 1.32 times the cation's usual distance to its three nearest anions, and their means are over the cations. The mean bond length averages each kind of bond's median. The formation energy is from the elements' crystals and molecules, whose runs had their own cutoff and k-meshes, with no correction. The electrons' responses are plain r²SCAN's. The spectrum is of independent electrons on a finer mesh, with the empty bands raised by HSE06's shift. Tauc's line is fitted where α is 30,000 to 200,000 per cm, and no gap is given where it ends well below the cells' lowest transitions. The index is at 633 nm, from ε∞ in a finite field, with that spectrum's dispersion.", "check_against_measurements": {"summary": "Against measurements on dense films and bulk glasses of oxides and oxynitrides, this method's mean error, and its root-mean-square error in a change, were: density 1% low and 5% (45 cases); Young's modulus 18% low and 21% (29 cases); index 1% high and 3% (34 cases); dielectric constant κ 3% low and 37% (76 cases); Tauc gap 13% low and 23% (31 cases, and 1 with no value). Over amorphous materials of all sorts, they were 1% high and 2% for 50 bond lengths, and 1% high and 13% for 53 coordination numbers. No formation energy or thermal conductivity was compared.", "properties": {"density": {"bar": "met", "least_change_taken_as_resolved": "12%"}, "Young's modulus": {"bar": "missed, with an error in a change of 21% (23% among films), against a bar of 11% and 64% for predicting no change", "least_change_taken_as_resolved": "26%"}, "refractive index": {"bar": "missed, with an error in a change of 4.1% among films, against a bar of 3.5% and 19% for predicting no change", "least_change_taken_as_resolved": "7%"}, "dielectric constant κ": {"bar": "missed, with an error in a change of 37% (45% among films), against a bar of 15% and 90% for predicting no change", "least_change_taken_as_resolved": "57%"}, "Tauc gap": {"bar": "missed, with an error in a change of 23%, against a bar of 9% and 39% for predicting no change", "least_change_taken_as_resolved": "26%"}, "mean bond length": {"bar": "missed, with an error in a change of 2.7% among films, against a bar of 2% and 22% for predicting no change", "least_change_taken_as_resolved": "4%"}, "mean coordination number": {"bar": "missed, with an error in a change of 13% (15% among films), against a bar of 10% and 69% for predicting no change", "least_change_taken_as_resolved": "17%"}}}, "known_limit": "In the comparison with measurements, five of nine films with much La or Zr had a calculated κ of 1.6 to 1.8 times the measured one, though two of LaLuO₃ had a third too little. So a rise in κ that comes from adding either may not be real.", "atoms_in_the_cell": {"Hf": 16, "O": 66, "Si": 6, "Zr": 11}, "density_g_per_cm3": 6.895, "youngs_modulus_gpa": 127.338, "mean_coordination": 5.909, "mean_bond_length_angstrom": 2.055, "formation_energy_ev_per_atom": -3.564, "static_dielectric_constant": 15.673, "refractive_index": 2.027, "tauc_gap_ev": 5.439, "bulk_modulus_gpa": 111.024, "shear_modulus_gpa": 48.645, "electronic_dielectric_constant": 3.993, "hse06_gap_between_levels_at_gamma_ev": 5.333, "failures": [], "structure_from_the_learned_potential": {"cubic_cell_side_angstrom": 10.714, "positions_angstrom": {"Hf": [[2.991, 2.173, 6.857], [8.663, 1.337, 8.606], [0.217, 6.425, 5.9], [5.691, 10.205, 0.688], [2.159, 9.428, 5.933], [10.643, 8.97, 3.653], [6.409, 6.571, 1.018], [0.277, 6.376, 9.393], [6.318, 5.577, 4.128], [7.891, 0.097, 5.806], [5.931, 9.586, 8.129], [7.45, 6.866, 7.05], [0.966, 1.633, 3.685], [4.959, 0.754, 4.311], [8.706, 8.927, 0.137], [9.986, 9.088, 7.753]], "O": [[4.307, 4.894, 4.294], [0.078, 8.519, 5.837], [7.596, 3.017, 9.234], [8.578, 9.647, 4.275], [8.22, 10.684, 1.082], [9.568, 2.206, 4.365], [10.355, 2.467, 8.202], [9.195, 10.275, 9.293], [2.276, 5.452, 10.258], [4.783, 10.579, 9.548], [9.753, 4.846, 6.078], [7.287, 7.208, 5.111], [5.107, 7.372, 3.753], [5.702, 7.527, 7.827], [7.852, 8.974, 7.111], [6.927, 0.585, 7.699], [1.382, 9.064, 1.818], [0.819, 10.64, 4.631], [9.606, 8.505, 1.936], [10.322, 8.218, 9.662], [2.509, 0.731, 2.643], [10.475, 0.949, 2.217], [6.73, 8.592, 1.599], [3.396, 0.304, 5.688], [1.556, 3.048, 0.509], [6.0, 9.993, 5.336], [9.503, 6.996, 7.599], [10.277, 6.969, 3.892], [6.378, 5.132, 6.18], [8.075, 2.527, 6.673], [2.452, 7.995, 9.56], [2.265, 3.417, 3.168], [3.883, 9.293, 7.663], [2.727, 6.14, 2.28], [6.825, 9.177, 9.902], [5.339, 10.278, 2.815], [3.959, 2.512, 5.026], [9.566, 0.333, 6.884], [4.81, 2.634, 7.477], [2.276, 1.039, 8.343], [0.555, 6.522, 0.797], [5.623, 5.073, 2.13], [4.188, 5.27, 8.382], [9.681, 1.816, 10.562], [4.824, 2.6, 2.794], [6.01, 1.398, 0.632], [3.545, 9.656, 0.813], [7.373, 5.313, 8.489], [7.249, 4.661, 0.337], [1.986, 8.405, 4.126], [1.603, 0.323, 0.045], [1.393, 6.385, 7.707], [10.339, 4.563, 2.31], [1.264, 2.46, 5.665], [2.287, 3.462, 8.537], [3.211, 7.584, 6.097], [4.286, 3.697, 10.478], [1.729, 5.564, 5.026], [4.622, 7.179, 0.339], [8.202, 2.338, 2.094], [7.565, 6.587, 2.772], [7.001, 1.469, 4.397], [1.273, 9.538, 7.769], [7.555, 4.009, 3.975], [8.328, 6.907, 0.256], [9.72, 4.822, 9.709]], "Si": [[8.138, 4.527, 9.694], [3.282, 4.422, 9.426], [9.164, 1.25, 1.296], [3.794, 3.468, 3.737], [2.193, 10.411, 1.462], [8.082, 2.547, 3.706]], "Zr": [[10.069, 2.98, 6.259], [1.416, 4.673, 1.585], [3.553, 7.133, 7.975], [6.708, 8.675, 3.672], [3.128, 6.708, 4.231], [0.985, 2.053, 9.712], [5.747, 3.28, 1.016], [6.494, 3.599, 7.42], [9.509, 6.405, 2.074], [2.721, 7.528, 0.815], [2.847, 10.04, 9.263]]}}, "structure_relaxed_by_dft": {"cubic_cell_side_angstrom": 10.698, "positions_angstrom": {"Hf": [[2.969, 2.159, 6.838], [8.644, 1.339, 8.608], [0.208, 6.412, 5.877], [5.69, 10.173, 0.678], [2.154, 9.393, 5.933], [10.618, 8.971, 3.646], [6.396, 6.562, 1.001], [0.297, 6.379, 9.368], [6.314, 5.581, 4.131], [7.863, 0.143, 5.801], [5.913, 9.56, 8.1], [7.454, 6.859, 7.04], [0.964, 1.637, 3.691], [4.929, 0.745, 4.289], [8.695, 8.916, 0.128], [9.959, 9.085, 7.734]], "O": [[4.317, 4.879, 4.307], [0.077, 8.51, 5.83], [7.584, 3.029, 9.224], [8.568, 9.654, 4.282], [8.185, 10.671, 1.074], [9.531, 2.185, 4.361], [10.327, 2.478, 8.189], [9.207, 10.275, 9.289], [2.292, 5.436, 10.233], [4.769, 10.532, 9.53], [9.708, 4.846, 6.061], [7.3, 7.205, 5.096], [5.109, 7.368, 3.754], [5.696, 7.51, 7.806], [7.846, 8.954, 7.109], [6.929, 0.574, 7.708], [1.37, 9.06, 1.839], [0.825, 10.622, 4.62], [9.57, 8.501, 1.941], [10.3, 8.209, 9.639], [2.528, 0.736, 2.661], [10.445, 0.94, 2.226], [6.719, 8.566, 1.583], [3.378, 0.294, 5.694], [1.553, 3.041, 0.509], [5.991, 9.998, 5.346], [9.518, 6.982, 7.583], [10.269, 6.963, 3.881], [6.391, 5.137, 6.179], [8.035, 2.518, 6.66], [2.405, 7.974, 9.547], [2.267, 3.418, 3.154], [3.854, 9.263, 7.649], [2.732, 6.136, 2.271], [6.828, 9.16, 9.871], [5.352, 10.259, 2.8], [3.924, 2.49, 5.006], [9.545, 0.351, 6.876], [4.797, 2.604, 7.443], [2.256, 1.025, 8.33], [0.562, 6.514, 0.791], [5.602, 5.077, 2.128], [4.21, 5.235, 8.349], [9.657, 1.823, 10.551], [4.836, 2.593, 2.796], [5.989, 1.388, 0.611], [3.538, 9.633, 0.829], [7.376, 5.333, 8.494], [7.26, 4.66, 0.358], [1.978, 8.375, 4.13], [1.602, 0.328, 0.059], [1.413, 6.361, 7.678], [10.318, 4.553, 2.313], [1.247, 2.464, 5.65], [2.293, 3.442, 8.523], [3.232, 7.555, 6.089], [4.308, 3.681, 10.459], [1.722, 5.537, 5.009], [4.616, 7.178, 0.299], [8.167, 2.345, 2.08], [7.55, 6.58, 2.761], [6.972, 1.477, 4.374], [1.264, 9.52, 7.761], [7.547, 4.019, 3.961], [8.322, 6.895, 0.244], [9.733, 4.813, 9.699]], "Si": [[8.145, 4.538, 9.692], [3.299, 4.399, 9.41], [9.138, 1.25, 1.296], [3.795, 3.463, 3.729], [2.193, 10.402, 1.476], [8.055, 2.551, 3.696]], "Zr": [[10.034, 2.975, 6.251], [1.416, 4.669, 1.581], [3.547, 7.103, 7.975], [6.724, 8.665, 3.662], [3.13, 6.69, 4.233], [0.981, 2.055, 9.693], [5.77, 3.264, 1.032], [6.459, 3.608, 7.433], [9.489, 6.395, 2.069], [2.712, 7.526, 0.816], [2.824, 10.02, 9.248]]}}, "run_times": ["melt and quench on the learned potential PET-MAD-S 1.6 (with VASP's single points, to correct its pressure), 6 runs (99 to 102 atoms): 3,709 to 6,265 s each on 4 vCPUs (AMD EPYC, Intel Xeon).", "r²SCAN+rVV10 relaxation in VASP, 6 runs (99 to 102 atoms): 245 to 2,079 s each on 16 vCPUs (AMD EPYC, Intel Xeon).", "r²SCAN response to a field in VASP, 4 runs (99 to 102 atoms): 1,450 to 2,918 s each on 16 vCPUs (AMD EPYC, Intel Xeon).", "r²SCAN+rVV10 force constants in VASP, 4 runs (99 to 102 atoms): 505 to 747 s each on 16 vCPUs (AMD EPYC, Intel Xeon).", "r²SCAN+rVV10 elastic constants in VASP, 6 runs (99 to 102 atoms): 978 to 1,506 s each on 16 vCPUs (AMD EPYC, Intel Xeon).", "HSE06 levels in VASP, 4 runs (99 to 102 atoms): 139 to 311 s each on 16 vCPUs (AMD EPYC, Intel Xeon).", "r²SCAN optical spectrum in VASP, 4 runs (99 to 102 atoms): 488 to 887 s each on 16 vCPUs (AMD EPYC, Intel Xeon)."]}